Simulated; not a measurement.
{"formula": "ZrTiN2", "space_group": "P4/mmm", "property": "electric field gradients and quadrupole couplings", "method": {"name": "r²SCAN", "program": "dft", "known_error": "In our tests on 74 crystals, 83 quadrupole couplings of various elements lay typically 10% from the measured ones, and within 25% four times in five, though small ones can be far off."}, "notes": ["The gradients are for atoms at rest. Vzz is the tensor's principal value of largest size. A coupling is the size of eQVzz/h, for the isotope's tabulated quadrupole moment Q (Stone, IAEA, INDC(NDS)-0833, 2021). A site's number counts its element's sites in the structure's order."], "caution": "Some of these results are doubtful; see the notes after them.", "values": {"sites": {"Zr": {"Vzz_1e21_V_per_m2": -0.59, "asymmetry": 0.0, "isotope": "91Zr", "quadrupole_coupling_size_MHz": 2.51, "highest_NQR_line_MHz": 0.754}, "Ti": {"Vzz_1e21_V_per_m2": -0.65, "asymmetry": 0.0, "isotope": "49Ti", "quadrupole_coupling_size_MHz": 3.89, "highest_NQR_line_MHz": 0.833}, "N1": {"Vzz_1e21_V_per_m2": -1.99, "asymmetry": 0.0, "Vzz_axis": "along c (towards a neighbouring Zr)", "isotope": "14N", "quadrupole_coupling_size_MHz": 0.983, "highest_NQR_line_MHz": 0.737}, "N2": {"Vzz_1e21_V_per_m2": 1.74, "asymmetry": 0.0, "Vzz_axis": "along c (towards a neighbouring Ti)", "isotope": "14N", "quadrupole_coupling_size_MHz": 0.86, "highest_NQR_line_MHz": 0.645}}}, "structure": {"cell": {"a": 3.141, "c": 4.427}, "sites": [["Zr", "1a", 0, 0, 0], ["Ti", "1d", 0.5, 0.5, 0.5], ["N", "1b", 0, 0, 0.5], ["N", "1c", 0.5, 0.5, 0]], "relaxed_in": "r²SCAN", "starting_structure": "an ordered model of a disordered alloy, made by putting other elements into a structure from the Materials Project or the Crystallography Open Database and relaxing it with the learned potential PET-OMat"}, "ground_state": {"method": "r²SCAN", "program": "dft", "energy_above_hull_meV_per_atom": 87, "magnetic_order": "none"}, "notes_on_the_results": {"notes": ["By Löwdin's projections, N1's p orbital along the axis of Vzz holds 1.46 electrons, and the two across it 1.42 each on average; N2's p orbital along the axis of Vzz holds 1.41 electrons, and the two across it 1.44 each on average. These counts move charge from anions to cations, so they compare only between sites with like neighbours, and to about 0.03 electron. In our tests an imbalance of under 0.2 electron followed the gradient poorly.", "At Zr and Ti, a coarser mesh of k-points may change the gradient by up to a quarter, or by 0.04 × 10²¹ V/m² where it is small.", "The remaining notes are on the crystal's structure and ground state.", "Another structure of this formula, one from the Materials Project in space group R-3m, lies 27 meV per atom below the crystal."]}, "run_times": {"this_property": ["r²SCAN single point with electric field gradients (4 atoms, 22,500 k-points): 10 s on 16 vCPUs (AMD EPYC).", "r²SCAN single point with electric field gradients (4 atoms, 8,788 k-points): 13 s on 4 vCPUs (AMD EPYC).", "r²SCAN single point (4 atoms, 4,840 k-points): 10 s on 4 vCPUs (AMD EPYC).", "Together these used 4.2 vCPU-minutes."]}}